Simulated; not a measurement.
{"property": "binding of a point defect to a dislocation", "host": "SiC", "host_structure": "4H", "dislocation": "basal 90° Shockley partial", "burgers_vector": "1/3⟨1-100⟩, 1.78 Å long", "line": "⟨11-20⟩", "glide_plane": "(0001)", "core": "C core", "form": "glide set, with the single-period reconstruction, which in r²SCAN lies 0.08 eV/Å above the lowest form found", "defect": "interstitial H", "series": ["Interstitials at the basal 90° Shockley partial (C core; single period) in 4H-SiC, by defect", "Interstitial H at the dislocations of 4H-SiC, by dislocation"], "definition": "The defect's energy in the perfect crystal less that at its best place found at the core, each over the same cell without it, so that a positive value means attraction. The defect is defined by the atoms added and removed, and may take any shape. The main value has the Fermi level at the middle of each method's own gap, and on each side the charge that HSE06 makes stable there, among those found. The cores' own bands keep their filling.", "cell": "A periodic cell of 896 atoms, 12.3 Å long along the line, has two straight dislocations of opposite sign, joined by a ribbon of single Shockley stacking fault. Each lies 19 Å from the nearest other, and the cell was strained to cancel its mean stress, except along the line. The two cores are chemically unlike. One dislocation takes the defect.", "method": "Plane-wave PAW DFT in our DFT code, at 0 K, with no vibrations or spin–orbit coupling. Every run has a cutoff of 330 eV (the middle of its fade, and below the program's default for many elements) and Gaussian smearing of 0.01 eV. r²SCAN relaxed the structures, at its own lattice. The values in HSE06 and a dielectric-dependent r²SCAN hybrid (15.1% exact exchange, which is 1/ε∞ in r²SCAN) are single points on those. Each supercell's energy follows our DFT code's search for lower electronic states, magnetic ones included. The reference is a perfect supercell of 896 atoms with the same length along the line. Forces are under 0.02 eV/Å, at the k-point (¼, ¼, ¼). Charged cells have Kumagai and Oba's correction, with r²SCAN's static permittivity (a mean of 10.0), and the two cells are aligned by the potential at the atoms farthest from the cores. A charge counts only where our own test finds its carriers bound to the defect, and not spread through the cell or along a core. A carrier that only a hybrid's own relaxation would trap is missed.", "search": "At the core the learned potential PET-MAD made 96 relaxations, from unlike hollows and other places and from random leaps. At each charge of the main search another learned potential relaxed 76 starts. DFT relaxed 16 structures: the lowest of those, and at other charges its own lowest and some with a bond opened, and some for their likeness to the crystal's best. The perfect crystal was searched likewise, with 18 in DFT.", "known_errors": "This kind of calculation missed its small check against measurements. In Si, r²SCAN binds neutral O 44% and neutral B 90% more strongly than measured, and neutral Au 53% more weakly, though measurements average over sites. A weaker check of sites, mostly against images of nitride alloys, passed with 9 of 10: in eight cases in GaN, AlN and diamond (four from one experiment) r²SCAN puts the solute on the observed side of the core, as its size alone would, and in GaN it picks the dislocation that gathers more Al, but not the one that gathers more Mg. Binding energies in other hosts, and the charge levels, are unchecked. In 15 repeats, a cell with 1.8 times the atoms changed r²SCAN's binding by 0.025 eV (3%) on average, and by up to 0.08 eV (20%) for a charged dopant in GaAs. In 5, a longer line changed it by 0.016 eV (1%) on average. In 29 random cases, two searches from different seeds, one twice as wide and neither with exchanges of atoms, gave main values within 0.05 eV in 25. For a vacancy and an interstitial in SiC they differed by 0.6 and 0.7 eV (19 and 66%). In 6 cases the energy at some charge differed by over 0.1 eV, so the other charges and the levels are less sure. On 67 bindings in 14 semiconductors, r²SCAN in VASP differed by 0.024 eV (2%) on average, and at most by 0.18 eV (43%), for Cu in InP. That leaves out five in which VASP ended in another spin state, and those in which it gave no value. In 58 tests of r²SCAN, PBEsol and RPBE on small cells, these settings gave forces within 0.5% of those at 600 eV with the default cores.", "doubts": ["Some of these results are doubtful; see the notes after them."], "charge": {"at_the_core": 0, "in_the_perfect_crystal": 1}, "binding_energy_eV": {"r²SCAN": 2.27, "HSE06": 1.92, "dielectric-dependent r²SCAN hybrid": 2.28}, "agreement": "All find attraction. They span 0.36 eV, or 17% of their mean size.", "by_charge": {"+3": {"r²SCAN at the core": "not calculated", "r²SCAN in the perfect crystal": "leaves holes in a band"}, "+1": {"r²SCAN at the core": "1 C at 1.10 Å, 0.0 μB, and metastable, as freeing carriers to a band gains 0.34 eV", "r²SCAN in the perfect crystal": "1 C at 1.11 Å, 0.0 μB"}, "0": {"r²SCAN at the core": "1 C at 1.09 Å, 1.0 μB", "r²SCAN in the perfect crystal": "3 Si + 6 C at 1.89–2.26 Å, 1.0 μB", "binding_eV": {"r²SCAN": 2.85}}, "−1": {"r²SCAN at the core": "1 C at 1.09 Å, 0.0 μB", "r²SCAN in the perfect crystal": "4 Si at 1.78–1.81 Å, 0.0 μB", "binding_eV": {"r²SCAN": 2.01, "HSE06": 1.87}}, "−3": {"r²SCAN at the core": "changes the other dislocation's bonds, probably by passing carriers to it", "r²SCAN in the perfect crystal": "leaves electrons in a band"}}, "charge_levels": {"about": "Transitions between the charges that count, in eV above the perfect crystal's valence edge, so with no shallow, hydrogen-like ones. HSE06 has only the charges that r²SCAN makes stable in or near its gap, at the core or in the crystal. The core's are given only within the window in which the clean core stays neutral, as judged by the clean array's bands and by opening a bond to trap two carriers.", "r²SCAN": {"crystal's_gap": 2.61, "in_the_perfect_crystal": {"+1/−1": 1.35}, "window": [0.51, 2.07], "at_the_core": {"0/−1": 1.66}, "binding_eV_with_the_Fermi_level_at_the_window's_ends": [1.47, 2.01]}, "HSE06": {"crystal's_gap": 3.14, "in_the_perfect_crystal": {"+1/−1": 1.77}, "window": [0.51, 2.61], "at_the_core": {"0/−1": 2.03}, "binding_eV_with_the_Fermi_level_at_the_window's_ends": [0.86, 1.87]}}, "by_place": {"about": "r²SCAN's binding at each unlike place that it relaxed, with the charge +1 there and in the perfect crystal. It leaves out 6 where the defect didn't hold that charge or the other dislocation changed, which may be lower.", "columns": ["x from the core's middle (Å)", "y", "the clean site's volume (% over the crystal's)", "nearest atoms", "binding (eV)"], "rows": [[1.1, 2.3, 2.5, "1 C at 1.10 Å", 0.63], [3.5, 1.9, 2.7, "1 C at 1.10 Å", 0.17]]}, "structures_in_r²SCAN": {"about": "Of the main states. Atoms are given in Å from the guest, with z along the line, and at the core y normal to (0001). The crystal's nearest neighbours are 1.89 Å apart. An interstitial's clean site is the six nearest atoms of the clean cell. A Löwdin charge depends on its basis, and suits only a comparison of the two places.", "clean_core": {"period_ang": 3.08, "in_6.16_ang_of_line": {"rings_of_3_4_5_or_7_atoms": {"5": 2, "7": 6}, "atoms_without_their_four_usual_neighbours": {"C bonded to 1 C and 3 Si": 4}}, "shortest_and_longest_bonds_ang": {"Si–C": [1.82, 1.99], "C–C": [1.72, 1.72]}, "least_and_greatest_bond_angle_deg": [96, 134]}, "at_the_core": {"ang_from_the_core's_middle": 2.7, "side": "level with its middle", "clean_site's_Voronoi_volume_percent_over_the_crystal's": -0.5, "electron's_potential_energy_at_the_clean_site_over_the_far_atoms'_eV": -0.17, "nearest_atoms": "1 C at 1.09 Å", "host_atoms_that_moved_over_0.3_bonds": 1, "Lowdin_charge_e": 0.17, "moment_added_to_the_cell_muB": 1.0, "guest's_Hirshfeld_moment_muB": 0.02, "atoms": ["H 0.00 0.00 0.00", "C 1.07 -0.20 0.07", "C -1.40 -0.32 -1.33", "Si -2.06 0.49 0.16", "Si 1.15 -2.05 0.04", "Si 1.74 0.53 -1.50", "Si 1.66 0.54 1.64", "C -1.48 2.34 0.03", "C -2.07 -0.27 1.93", "Si -1.41 -2.14 -1.48", "Si 0.42 2.96 0.02", "Si -1.51 -2.09 1.61", "Si -0.91 0.49 -2.89", "C 0.27 -2.63 1.57", "C 0.34 -2.70 -1.50", "C 0.91 -0.11 -3.02", "C 1.43 2.42 -1.51", "C 1.41 2.42 1.57", "C 0.74 -0.10 3.18"]}, "in_the_perfect_crystal": {"nearest_atoms": "1 C at 1.11 Å", "host_atoms_that_moved_over_0.3_bonds": 0, "Lowdin_charge_e": 0.27, "moment_added_to_the_cell_muB": 0.0, "charge_correction_eV": 0.07, "atoms": ["H 0.00 0.00 0.00", "C 1.11 0.10 0.00", "Si 0.25 0.82 -1.66", "Si 0.25 0.82 1.67", "C -1.51 0.15 -1.54", "C -1.51 0.15 1.55", "Si 1.17 -1.84 0.00", "Si -2.42 0.78 0.00", "Si -1.52 -1.76 -1.54", "Si -1.52 -1.76 1.55", "C 0.26 -2.39 -1.54", "C 0.26 -2.39 1.54", "Si 2.94 0.79 0.00", "C 0.26 2.67 -1.54", "C 0.26 2.67 1.55", "C 1.16 0.14 -3.11", "C 1.16 0.14 3.11", "Si -0.64 3.29 0.00", "C -2.40 -2.38 0.00"]}}, "notes_on_the_results": {"doubts": ["With the guest taken out again, the dislocation relaxed up to 0.37 eV below the clean cell in r²SCAN. In every method such a fall is taken off the binding of each state whose core has changed in that way, which for the main one is 0.37 eV in r²SCAN, 0.39 eV in HSE06 and 0.39 eV in the dielectric-dependent r²SCAN hybrid. A state that is only about halfway there is unsure by the whole fall, and a level includes any difference between its two charges' falls."]}, "run_times": ["r²SCAN relaxation of the host alone in the dipole's cell, with a search for lower electronic states, in our DFT code (896 atoms): 529 s on 32 vCPUs (AMD EPYC).", "a search of a defect's sites and shapes, with the learned potential PET-MAD, 2 runs (896 atoms): 717 to 767 s each on 16 vCPUs (AMD EPYC).", "r²SCAN relaxation of the defect in the dipole's cell, with a search for lower electronic states, in our DFT code, 16 runs (897 atoms): 36 to 192 s each on one H100.", "relaxations with a learned potential, and not DFT, 10 runs (897 atoms): 14 to 41 s each on one shared H100.", "r²SCAN relaxation of the host after the guest has left, in the dipole's cell, with a search for lower electronic states, in our DFT code, 4 runs (896 atoms): 35 to 40 s each on one H100.", "HSE06 single point of the defect in the dipole's cell, with a search for lower electronic states, in our DFT code, 3 runs (897 atoms): 58 to 60 s each on one H100.", "HSE06 single point of the host alone in the dipole's cell, with a search for lower electronic states, in our DFT code (896 atoms): 61 s on one H200.", "HSE06 single point of the host after the guest has left, in the dipole's cell, with a search for lower electronic states, in our DFT code (896 atoms): 64 s on one H100.", "r²SCAN relaxation of carriers that the clean core traps, in the dipole's cell, with a search for lower electronic states, in our DFT code, 2 runs (896 atoms): 3,020 to 3,118 s each on 32 vCPUs (AMD EPYC).", "dielectric-dependent r²SCAN hybrid single point of the defect in the dipole's cell, with a search for lower electronic states, in our DFT code (897 atoms): 82 s on one H100.", "dielectric-dependent r²SCAN hybrid single point of the host alone in the dipole's cell, with a search for lower electronic states, in our DFT code (896 atoms): 83 s on one H100.", "dielectric-dependent r²SCAN hybrid single point of the host after the guest has left, in the dipole's cell, with a search for lower electronic states, in our DFT code (896 atoms): 85 s on one H100.", "r²SCAN relaxation of the host alone in the perfect supercell, with a search for lower electronic states, in our DFT code (896 atoms): 455 s on 32 vCPUs (AMD EPYC).", "r²SCAN relaxation of the defect in the perfect supercell, with a search for lower electronic states, in our DFT code, 18 runs (897 atoms): 597 to 2,371 s each on 32 vCPUs (AMD EPYC, Intel Xeon).", "HSE06 single point of the defect in the perfect supercell, with a search for lower electronic states, in our DFT code, 2 runs (897 atoms): 56 to 58 s each on one H200.", "HSE06 single point of the host alone in the perfect supercell, with a search for lower electronic states, in our DFT code (896 atoms): 61 s on one H200.", "dielectric-dependent r²SCAN hybrid single point of the defect in the perfect supercell, with a search for lower electronic states, in our DFT code (897 atoms): 80 s on one H200.", "dielectric-dependent r²SCAN hybrid single point of the host alone in the perfect supercell, with a search for lower electronic states, in our DFT code (896 atoms): 88 s on one H100."]}